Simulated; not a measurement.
{"step": "Al(C2H5)2Cl* → Al(C2H5)2* + Cl*", "face": "RuAl(110)", "about": "Part of a network of reactions for the thermal atomic layer deposition of RuAl on itself. The slab was cut from the crystal at rev-vdW-DF2's lattice (a = 2.993 Å), and is 6.3 Å thick, with its lowest 50% of atoms held and Al and Ru outermost. In rev-vdW-DF2 its surface energy is 42% above that of the lowest face that was tried, (100), at chemical potentials midway between those of the film's equilibria with its two neighbouring solids. In rev-vdW-DF2's tests of this slab with Cl, CO and an adatom, a finer k-mesh than the energies' moved an energy of adsorption by up to 0.007 eV (0.4%), a wider cell (where the site was the same) by 0.01 eV (0.6%), and more held layers by 0.05 eV (2.7%), where the percentages are of those energies' mean size. The clean slab has no moment in rev-vdW-DF2, but r²SCAN+rVV10 has a magnetic state that is 1 meV an atom lower, which isn't used.", "method": "Plane-wave PAW DFT in our DFT code. rev-vdW-DF2 made the structures and vibrations, from starts that learned potentials proposed, and r²SCAN+rVV10, optB88-vdW and RPBE are single points on those structures. optB88-vdW is close kin to rev-vdW-DF2, so their agreement shows little, and RPBE has no dispersion, so it binds large fragments too weakly. A star marks what is adsorbed. Each fragment is alone in its cell on a clean face, where a film that grows is crowded and rough. Energies are electronic, with no zero-point energy unless they say so. The slab is Al32Ru32, with its lowest 32 atoms held, in a cell of 1.01 nm² by 25 Å, with a dipole correction. Its k-mesh is 2×2 shifted for structures and 3×3 for energies, which are extrapolated from a Gaussian smearing of 0.2 eV. Each energy had a search for lower electronic states. rev-vdW-DF2's also tested for a magnet, and the other methods have spin only where it found one. Wavenumbers are with the slab held still, so by the reduced mass the stretch of a bond to one of its atoms is too low, by up to about half where that atom is much the lighter. Reactants and products are each at their lowest found, and apart, from runs that aren't among those timed here. Free molecules and solids were relaxed in rev-vdW-DF2 too, in cells and meshes of their own, and each method has one cutoff for them and the slab. Atoms count as bonded within 1.22 times the sum of their covalent radii plus 0.1 Å, and hollows of different stacking aren't told apart.", "search": "The learned potential PET-MAD began 18 scans and 40 guesses with the bonds half made, and refined the lowest, which it also tried at 24 other places. Another learned potential climbed from 32 copies of the lowest tops. DFT tried 3 of the lowest paths, and a lower one may exist. Moves between sites and conformers are taken to be faster than the step. One calculator jumped between all these structures, which is the likely cause of any warning on its trajectory's energy.", "known_errors": ["Against 15 barriers of small molecules on Ru, Rh, Ir and NiAl, derived from measurements (three are those of functionals that match molecular beams, one of them RPBE), the mean absolute error was 0.41 eV (46% of the mean size) in rev-vdW-DF2, 0.50 (55%) in r²SCAN+rVV10, 0.35 (39%) in optB88-vdW and 0.16 (18%) in RPBE. On average rev-vdW-DF2 put the 7 from the gas 0.56 eV (77%) too low, the 5 splittings on the surface 0.29 eV (31%) too low and the 3 recombinations 0.28 eV (22%) too high. In rev-vdW-DF2, 29 differences between them of over 0.2 eV (0.87 on average) were 58% off, and 86% had the right sign. So rev-vdW-DF2 missed our pass mark (0.2 eV and 25%, with differences under 50% off and 85% right in sign). RPBE met it. Trends between faces are barely tested. No measured case had a halogen, a precursor or a large ligand, or was on Mo or a silicide.", "In all 26 whole reactions that were checked against tabulated enthalpies (of metal halides, carbonyls and RuO₄), all four methods put the way from the gaseous precursor to the film too far uphill, by a mean 1.6 to 1.9 eV a molecule (47% to 57% of the mean size). Their spread doesn't show this error, and how it's shared among the steps is unknown.", "A random 162 steps were searched again on PET-MAD alone, about three times as hard and from another seed. In rev-vdW-DF2 its top was over 0.1 eV lower (about 14% of a typical barrier) in 24, and that much higher in 11. Only 10 of the lower ones were converged saddles that lead to the products, and those were at most 0.5 eV lower.", "As a test of the program alone, VASP made r²SCAN+rVV10 single points on the same structures for 1099 steps of smaller fragments without spin. Its barriers differed from our DFT code's by a mean 0.004 eV (0.6% of their mean size), and by at most 0.03."], "outcome": "The top is a saddle that was converged on DFT's forces, with a negative curvature along its mode. DFT relaxations from its two sides gave the structures before and after it. Those could stop at 0.05 eV/Å, so either may be a shelf and no true minimum.", "top_above_the_reactants_eV": {"rev-vdW-DF2": 0.29, "r²SCAN+rVV10": 0.34, "optB88-vdW": 0.29, "RPBE": 0.24, "range": "0.10 eV, 34% of their mean size (0.05 eV without RPBE)"}, "top_above_the_free_molecule_eV": {"rev-vdW-DF2": -2.05, "r²SCAN+rVV10": -2.38, "optB88-vdW": -2.0, "RPBE": -0.51, "range": "1.87 eV, 108% of their mean size (0.38 eV without RPBE)", "signs": "agree"}, "reaction_energy_eV": {"rev-vdW-DF2": 0.12, "r²SCAN+rVV10": 0.16, "optB88-vdW": 0.17, "RPBE": -0.05, "range": "0.22 eV, 176% of their mean size (0.05 eV without RPBE)", "signs": "differ, but only by RPBE's"}, "rates": {"about": "By transition-state theory, at kT/h over the highest in free energy of the top and the two sides, with no tunnelling, diffusion or count of equivalent paths. Where two fragments meet, a constant is per site, and is to be multiplied by both coverages. The adsorbate's atoms vibrate harmonically on a rigid slab, with imaginary modes and those under 50 cm⁻¹ raised to that, which understates the entropy of what is loosely bound.", "°C": [200, 300, 400], "forward": {"rev-vdW-DF2_zero_point_change_to_the_top_eV": -0.03, "rev-vdW-DF2_prefactor_over_the_top_at_300_°C_per_s": "1.4e+13", "log10_rate_constant_per_s": {"rev-vdW-DF2": [10.3, 10.8, 11.2], "r²SCAN+rVV10": [9.8, 10.4, 10.9], "optB88-vdW": [10.4, 10.9, 11.2], "RPBE": [10.9, 11.3, 11.6], "range": [1.1, 0.9, 0.7], "range_without_RPBE": [0.6, 0.5, 0.3]}}, "backward": {"rev-vdW-DF2_zero_point_change_to_the_top_eV": -0.06, "rev-vdW-DF2_prefactor_over_the_top_at_300_°C_per_s": "1.5e+12", "log10_rate_constant_per_s": {"rev-vdW-DF2": [11.0, 11.2, 11.4], "r²SCAN+rVV10": [10.9, 11.1, 11.3], "optB88-vdW": [11.5, 11.6, 11.7], "RPBE": [9.8, 10.2, 10.5], "range": [1.7, 1.4, 1.2], "range_without_RPBE": [0.6, 0.5, 0.4]}}, "from_the_gas": {"about": "Of an ideal gas that is trapped at every collision, and then either leaves or takes this step, on 15 sites a nm².", "collisions_per_site_and_s_at_10_Pa": [7400.0, 6700.0, 6200.0], "log10_chance_per_collision": {"rev-vdW-DF2": [0.0, 0.0, 0.0], "r²SCAN+rVV10": [0.0, 0.0, 0.0], "optB88-vdW": [0.0, 0.0, 0.0], "RPBE": [-0.5, -1.2, -1.8], "range": [0.5, 1.2, 1.8], "range_without_RPBE": [0.0, 0.0, 0.0]}}}, "in_rev-vdW-DF2": {"apart": {"Al(C2H5)2Cl*": "Al to 1 Al and 2 Ru; C to 1 Ru; Cl to 1 Ru", "Al(C2H5)2*": "Al to 2 Al and 2 Ru; C to 1 Ru", "Cl*": "Cl to 1 Al and 2 Ru"}, "along_the_path": {"before": {"eV_against_the_top_on_the_structures_mesh": -0.23, "parting_Al1–Cl16_Å": 2.26, "bonded": "Al to 1 Al and 2 Ru; C to 1 Ru; Cl to 1 Ru"}, "top": {"eV_against_the_top_on_the_structures_mesh": 0.0, "parting_Al1–Cl16_Å": 2.69, "bonded": "Al to 1 Al and 2 Ru; Cl to 2 Ru"}, "after": {"eV_against_the_top_on_the_structures_mesh": -0.13, "parting_Al1–Cl16_Å": 3.32, "bonded": "Al to 1 Al and 2 Ru; C to 1 Ru; Cl to 1 Al and 2 Ru"}}, "at_the_top": {"bonds_to_the_slab_Å": {"Al1–Ru(s)": [2.56, 2.67], "Al1–Al(s)": [2.71], "Cl16–Ru(s)": [2.47, 2.79]}, "own_bonds_Å": {"Al1–C2": 2.0, "C2–C5": 1.52, "Al1–C9": 2.01, "C9–H11": 1.14, "C9–C12": 1.53, "Al1–Cl16": 2.69}, "bader_charge_e": 0.02, "bader_charges_e": {"Al1": 2.02, "C2": -0.63, "C5": 0.03, "C9": -0.68, "C12": 0.03, "Cl16": -0.61}, "work_function_eV": {"clean": 4.91, "with_it": 4.5}, "d_band_centre_of_the_bonded_atoms_when_clean_eV": -0.83, "largest_move_of_a_slab_atom_Å": 0.21, "wavenumbers_cm-1": "97i 47 75 77 93 95 125 136 148 155 179 219 261 277 282 311 463 540 559 583 874 888 919 951 982 1001 1128 1164 1191 1204 1279 1335 1340 1362 1379 1423 1427 1440 2465 2527 2887 2893 2923 2932 2942 2943 2981 2991", "structure_Å": "Al1 0.00 0.00 2.13; C2 -1.08 1.15 3.35; H3 -0.56 1.13 4.33; H4 -2.03 0.59 3.51; C5 -1.39 2.60 2.99; H6 -0.48 3.21 2.87; H7 -1.97 2.64 2.01; H8 -2.05 3.11 3.71; C9 0.00 -1.92 2.72; H10 -0.83 -1.92 3.45; H11 -0.39 -2.71 1.98; C12 1.29 -2.47 3.34; H13 1.19 -3.53 3.65; H14 2.14 -2.43 2.64; H15 1.58 -1.89 4.23; Cl16 2.20 1.55 2.25; Al(s) -1.33 0.72 -0.12; Ru(s) -0.51 -1.75 0.17; Ru(s) 1.29 0.81 0.07; Ru(s) 2.96 3.11 0.07"}}, "notes": ["No barrier was sought between the gas and its adsorbed state."], "run_times": ["a search for a fragment's poses with the learned potential PET-MAD (80 atoms): 1,136 s on 16 vCPUs (Intel Xeon).", "a search for a step's saddles with the learned potential PET-MAD (80 atoms): 555 s on 16 vCPUs (Intel Xeon).", "rev-vdW-DF2 search for a saddle and its ends in our DFT code, with the learned potential PET-MAD choosing the steps, 2 runs (80 atoms): 178 to 834 s each on 16 vCPUs (Intel Xeon).", "rev-vdW-DF2 relaxation of a slab in our DFT code (64 atoms): 22 s on 16 vCPUs (AMD EPYC).", "rev-vdW-DF2 single point on a slab in our DFT code, with a search for lower electronic states, 3 runs (64 to 80 atoms): 15 to 615 s each on 16 vCPUs (AMD EPYC, Intel Xeon).", "r²SCAN+rVV10 single point on a slab in our DFT code, with a search for lower electronic states, 2 runs (64 to 80 atoms): 100 to 202 s each on 16 vCPUs (AMD EPYC, Intel Xeon).", "optB88-vdW single point on a slab in our DFT code, with a search for lower electronic states, 2 runs (64 to 80 atoms): 29 to 32 s each on 16 vCPUs (AMD EPYC).", "RPBE single point on a slab in our DFT code, with a search for lower electronic states, 2 runs (64 to 80 atoms): 24 to 45 s each on 16 vCPUs (AMD EPYC, Intel Xeon).", "searches for saddles and their ends with a learned potential, and not DFT (80 atoms): 8 s on one shared H100.", "rev-vdW-DF2 force constants of an adsorbate by finite differences in our DFT code, 3 runs (80 atoms): 324 to 549 s each on 16 vCPUs (AMD EPYC, Intel Xeon)."]}